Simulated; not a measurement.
{"formula": "C11H18N2O2", "space_group": "P-1", "property": "spin–orbit splittings at the band edges", "method": {"name": "r²SCAN with spin–orbit coupling", "program": "dft", "known_error": "In our tests on 11 semiconductors with no atom heavier than tellurium, r²SCAN's split-off energies were typically 5% under the measured ones (in Carrier and Wei, arXiv:cond-mat/0403409), while its gaps are usually too narrow, and its spin splittings have had only one test against measurement (Sakano et al., arXiv:1205.3005)."}, "notes": ["The bands, and so the gap, were made self-consistent with spin–orbit coupling, with no atom moved.", "The crystal has an inversion, which with time reversal keeps every level twofold, so no band's spins are split.", "Coordinates of k are in the reciprocal axes of the conventional cell.", "The remaining notes are on the crystal's structure and ground state.", "In a crystal of molecules, the gap in r²SCAN+rVV10 was typically 35 to 45% narrower than by G₀W₀ in our tests."], "values": {"r²SCAN_gap_without_the_coupling_eV": 4.7, "r²SCAN_gap_with_the_coupling_eV": 4.7, "valence_top_at": "zone-boundary point k = (0, 0.5, 0)", "conduction_bottom_at": "zone-boundary point k = (0, 0, 0.5)", "valence_spin_splitting_meV": 0, "valence_spin_splitting_coefficient_α_eV_Å": 0, "conduction_spin_splitting_meV": 0, "conduction_spin_splitting_coefficient_α_eV_Å": 0}, "structure": {"cell": {"a": 5.896, "b": 9.643, "c": 9.791, "alpha": 109.31, "beta": 90.18, "gamma": 96.03}, "sites": [["C", "2i", 0.0016, 0.1306, 0.2839], ["C", "2i", 0.0283, 0.7008, 0.1577], ["C", "2i", 0.0427, 0.4751, 0.7005], ["C", "2i", 0.0925, 0.0343, 0.7691], ["C", "2i", 0.1061, 0.8657, 0.2088], ["C", "2i", 0.1327, 0.3498, 0.7395], ["C", "2i", 0.25, 0.9169, 0.3507], ["C", "2i", 0.264, 0.9097, 0.1018], ["C", "2i", 0.2629, 0.1393, 0.294], ["C", "2i", 0.3742, 0.3967, 0.8065], ["C", "2i", 0.3869, 0.2935, 0.3424], ["H", "2i", 0.0319, 0.5704, 0.7983], ["H", "2i", 0.0475, 0.815, 0.7914], ["H", "2i", 0.0555, 0.3289, 0.9496], ["H", "2i", 0.0593, 0.8117, 0.6093], ["H", "2i", 0.1261, 0.5606, 0.3532], ["H", "2i", 0.1387, 0.2566, 0.6388], ["H", "2i", 0.1559, 0.5125, 0.6283], ["H", "2i", 0.1803, 0.6426, 0.142], ["H", "2i", 0.1884, 0.0651, 0.8725], ["H", "2i", 0.2076, 0.0596, 0.6913], ["H", "2i", 0.3286, 0.3581, 0.4476], ["H", "2i", 0.3539, 0.3478, 0.2641], ["H", "2i", 0.3786, 0.4999, 0.8981], ["H", "2i", 0.4513, 0.1067, 0.4699], ["H", "2i", 0.4339, 0.3129, 0.8462], ["H", "2i", 0.4594, 0.1017, 0.0996], ["H", "2i", 0.4294, 0.7106, 0.6488], ["H", "2i", 0.4949, 0.4142, 0.7279], ["O", "2i", 0.3028, 0.8327, 0.4141], ["O", "2i", 0.3183, 0.8211, 0.9865], ["N", "2i", 0.3175, 0.0628, 0.3945], ["N", "2i", 0.3352, 0.0549, 0.1501]], "relaxed_in": "r²SCAN+rVV10", "starting_structure": "a measured one from the Crystallography Open Database"}, "ground_state": {"method": "r²SCAN+rVV10", "program": "dft", "energy_above_hull_meV_per_atom": 93, "magnetic_order": "none"}, "notes_on_the_results": {"notes": ["Without the coupling, neither edge is a threefold level that lies clear of the other bands, so no split-off energy is given.", "The remaining notes are on the crystal's structure and ground state.", "Its volume ends 5% smaller than in the measured structure from which it began. The calculation leaves out thermal and zero-point expansion."]}, "run_times": {"this_property": ["r²SCAN single point, 2 runs (66 atoms): 14 s (24 k-points) and 19 s (84 k-points) on 16 vCPUs.", "r²SCAN single point with band energies, 2 runs (66 atoms, 24 k-points): 10 s (bands at 30 k-points) and 16 s (bands at 86 k-points) on 16 vCPUs (AMD EPYC).", "r²SCAN+SOC single point with band energies (66 atoms, 24 k-points, with a search for the band edges over many further k-points): 20 s on 16 vCPUs (AMD EPYC).", "Together these used 21 vCPU-minutes."]}}